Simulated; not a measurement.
{"formula": "Mn2VO6", "space_group": "P4_2/mnm", "property": "magnetic ground state among collinear orders", "method": {"name": "r²SCAN+U (U = 1.7 eV on Mn and 1 eV on V)", "program": "dft", "known_error": "On oxides and halides with a U in our tests, it told rightly whether a magnet has a net moment or is an antiferromagnet in 158 of 184, missed measured ordered moments by 0.3 μB on average, and gave an order to 10 of 11 that really have none. Its competing phases and elements may have used one too. Put on one zero, their energies agreed within 0.13 meV per atom in nine of ten, but about one magnetic run in fifty ended in another state."}, "notes": ["The moments are spins alone, and a site's is that within a sphere whose radius is about 0.4 of its atom's shortest bond.", "A label such as O2 counts that element's sites, in the structure's order.", "In our tests on oxides, the gap in r²SCAN with a U missed measured ones by 0.5 eV on average, and was about as often too wide as too narrow."], "caution": "Some of these results are doubtful; see the notes after them.", "structure": {"cell": {"a": 4.432, "c": 8.703}, "sites": [["Mn", "4e", 0, 0, 0.3331], ["V", "2a", 0, 0, 0], ["O", "4f", 0.305, 0.305, 0], ["O", "8j", 0.3051, 0.3051, 0.3328]], "relaxed_in": "r²SCAN+U (U = 1.7 eV on Mn and 1 eV on V)", "starting_structure": "a calculated one from the Alexandria database"}, "values": {"magnetic_order": "ferromagnetic", "kind_of_order_is_decided_in_this_method": true, "net_moment_μB_per_formula_unit": 7.0, "magnetisation_T": 0.95, "site_moments_μB": {"Mn": 2.72, "V": 0.79, "O2": -0.05}, "list_of_orders": [{"order": "parallel spins", "energy_meV_per_magnetic_atom": 0}, {"order": "spins opposed in half of the Mn–V pairs at 2.90 Å, none of the Mn–Mn pairs at 2.90 Å, half at 3.45 Å, none of the Mn–V pairs at 3.45 Å and none of the Mn–Mn pairs at 4.43 Å", "energy_meV_per_magnetic_atom": 9.9}, {"order": "spins opposed in none of the Mn–V pairs at 2.90 Å, all of the Mn–Mn pairs at 2.90 Å, half at 3.45 Å, half of the Mn–V pairs at 3.45 Å and half of the Mn–Mn pairs at 4.43 Å", "energy_meV_per_magnetic_atom": 16.9}, {"order": "spins opposed in all of the Mn–V pairs at 2.90 Å, none of the Mn–Mn pairs at 2.90 Å, all at 3.45 Å, none of the Mn–V pairs at 3.45 Å and none of the Mn–Mn pairs at 4.43 Å", "energy_meV_per_magnetic_atom": 21}, {"order": "Mn opposed to V (spins opposed in all of the Mn–V pairs at 2.90 Å, none of the Mn–Mn pairs at 2.90 Å, none at 3.45 Å, all of the Mn–V pairs at 3.45 Å and none of the Mn–Mn pairs at 4.43 Å)", "energy_meV_per_magnetic_atom": 85}]}, "ground_state": {"method": "r²SCAN+U", "program": "dft", "energy_above_hull_meV_per_atom": 16}, "notes_on_the_results": {"notes": ["By their coarse meshes of k-points, the list's energies can be several meV off.", "This is the lowest state found from 22 collinear starts. The list's distances and energies, per Mn or V atom, are from rougher runs with fewer k-points, on the structure relaxed from parallel spins. With the two compared states relaxed and with the full k-points, the best other state of short period lies 15.6 meV per Mn or V atom higher. An order that turns over less often, as with two layers up and two down, lies closer to parallel spins, at +7.7 meV per Mn or V atom with the full k-points, but isn't counted as the best other state. The gap depends on the magnetic order: on the k-points of the final runs in r²SCAN+U, an order with opposed spins at +15.6 meV per Mn or V atom has a gap about 0.4 eV wider than the given order's. The list leaves out further states, from +16.9 up.", "The electrons with a U may settle in several states, and this is the lowest that a search found in this cell."]}}